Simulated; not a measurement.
{"formula": "AgGaTeSe", "space_group": "Cc", "property": "point defect", "of": {"defect": "F on Te's site"}, "method": {"name": "r²SCAN+rVV10 supercell at one k-point, searched from several starting structures in PBEsol, corrected for its size, and set against HSE06's band edges", "program": "VASP 6.6.1, with our DFT code for the band edges and the permittivity, and pydefect 0.10.1 for the correction", "known_error": "Twenty donors' levels were 0.15 eV from measured ones on average, but the seven deeper than 0.1 eV were 0.4 off and the worst 1.4; formation energies were 0.5 eV off for Schottky and Frenkel pairs, nearly all in halides, and a like calculation of neutral oxygen vacancies was 0.8 eV off."}, "notes": ["Charges from +1 to −1 were calculated, in a supercell of 48 atoms whose images lie 11.2 Å apart. There, at one mean-value k-point, away from Γ, VASP relaxed eleven defect structures with PBEsol, and then, with r²SCAN+rVV10, the best at each charge that the defect held. A relaxation stops, often at its first step in the second functional, once it is predicted to gain under 4 meV more in the first or 8 meV in the second, and that gain is counted. One that runs out of steps may have up to 50 meV left. The size correction (after Kumagai and Oba) uses a static permittivity of 11.2 to 11.7 by axis.", "F₂ is taken as no richer than at 1000 K and 1 bar, and all else is at 0 K.", "Only the nearest neighbours are listed, so longer bonds may be left out.", "The remaining notes are on the crystal's structure and ground state.", "r²SCAN+rVV10 puts Cu's and Ag's filled d levels too high, so such a compound's gap is typically 0.6 to 1.1 eV too narrow, and can close."], "structure": {"cell": {"a": 8.706, "b": 8.704, "c": 7.113, "beta": 126.12}, "sites": [["Ag", "4a", 0, 0.135, 0], ["Ga", "4a", 0.0229, 0.3848, 0.4991], ["Te", "4a", 0.152, 0.1351, 0.7505], ["Se", "4a", 0.1268, 0.3899, 0.2485]], "relaxed_in": "r²SCAN+rVV10", "starting_structure": "a calculated one from the Open Quantum Materials Database"}, "values": {"host_band_gap_eV": 1.29, "stable_charges": [1, -1], "transition_levels": [{"charges": "+1/-1", "above_valence_band_eV": 0.82, "below_conduction_band_eV": 0.48}], "formation_energy_with_fermi_level_at_valence_band_top_eV": {"+1": 1.13, "0": 2.25, "-1": 2.76}, "formation_energy_with_fermi_level_in_mid_gap_eV": 1.78, "growth_for_these_energies": {"favours_the_defect": "most", "chemical_potentials_from_elements_at_0_K_eV": {"F": -3.69, "Te": -0.24}, "in_equilibrium_with": ["the phases into which the crystal would decompose, in its place", "elemental Ag", "solid Ag₂Te from the Materials Project", "solid AgGaTe₂ from the Materials Project", "solid GaF₃ from the Materials Project"]}, "capture_of_a_carrier": {"charge_before": 0, "captures": "electron", "zero_phonon_line_eV": 0.78, "relaxation_energy_eV": 0.98, "mean_phonon_energy_meV": 14, "huang_rhys_factor": null, "classical_barrier_to_nonradiative_capture_eV": 0.01, "emission_peak_if_radiative_eV": null, "emission_width_at_300_K_eV": null}}, "ground_state": {"method": "r²SCAN+rVV10", "program": "our DFT code", "energy_above_hull_meV_per_atom": 12, "magnetic_order": "none"}, "notes_on_the_results": {"notes": ["Aligned by the mean electrostatic potential, HSE06's valence-band top lies 0.30 eV below r²SCAN+rVV10's, and its conduction-band bottom 0.24 eV above r²SCAN+rVV10's, whose gap is 0.76 eV with the supercell's settings. These values leave out spin–orbit coupling, which narrows the ground state's gap by 0.09 eV. Unless it is said below, a deep level stays put while those edges move, so its depth changes by that edge's shift.", "The level (+1/−1) takes more than one electron at once (negative U), and there the charge 0 lies 0.31 eV higher.", "At a charge of +1, it has 2 Ga at 2.01 Å, where Te had 2 Ga at 2.61 Å and 2 Ag at 2.77 Å (of which 2 Ag are now 3.99 to 4.20 Å away), and lies 1.1 Å off the site. At a charge of −1, it has 2 Ga at 1.85 to 2.43 Å, where Te had 2 Ga at 2.61 Å and 2 Ag at 2.77 Å (of which 2 Ag are now 3.15 to 3.45 Å away), and lies 1.0 Å off the site, and one Ga atom has moved 1.3 Å towards the defect's site.", "These energies put the crystal 12 meV per atom above its competing phases of other formulas, which is within the functional's error, so it is taken as level with them, which narrows the chemical potentials' range or fixes them.", "At a charge of 0 the defect can capture an electron from the conduction-band bottom, which frees 0.78 eV. The atoms then move, by 20.5 amu^½ Å in mass-weighted distance, and give 0.98 eV to phonons, which is more than that, so it gives off no light. Of that relaxation, 0.07 eV is the correction for the cell's size, mostly for the ions' polarisation beyond it. The motion and its forces are only those within the cell. By the forces that set off that motion, the phonons' mean energy is 14 meV, and so the Huang–Rhys factor is 69. The two states' parabolas cross 0.01 eV up, which is the classical barrier to capture without light. Any error in HSE06's gap passes into these energies. This capture is at the level (0/−1), 0.51 eV above the valence-band top and 0.78 eV below the conduction-band bottom. That isn't among the levels above, since the state at a charge of 0 misses being stable by 0.31 eV where it comes nearest. In that state, with one unpaired electron and 52% of the atoms' spin on one Ga and one Te, it has 2 Ga at 1.89 to 2.18 Å, where Te had 2 Ga at 2.61 Å and 2 Ag at 2.77 Å (of which 2 Ag are now 3.69 to 3.84 Å away), and lies 0.9 Å off the site. Stiff modes rule the phonons' mean energy, and far softer ones the atoms' motion, so that Huang–Rhys factor can't be trusted. In our tests in GaN, this method's emission peaks were 0.15 to 0.9 eV too low."]}, "run_times": {"this_property": ["Our DFT code, r²SCAN single point, 2 runs (8 atoms): 15 s (48 k-points) and 31 s (180 k-points) on 4 vCPUs (AMD EPYC).", "Our DFT code, r²SCAN single point with band energies (8 atoms, 5×5×5 k-mesh, bands at 171 k-points): 18 s on 16 vCPUs (AMD EPYC).", "Our DFT code, r²SCAN single point with band energies, 2 runs (8 atoms): 15 s (80 k-points, bands at 4 k-points) and 20 s (5×5×5 k-mesh, bands at 5 k-points) on 4 vCPUs (AMD EPYC).", "Our DFT code, HSE06 single point with band energies (8 atoms, 75 k-points, bands at 1 k-point): 1.8 min on 16 vCPUs (AMD EPYC).", "Our DFT code, HSE06 single point (8 atoms, 75 k-points): 94 s on 16 vCPUs (AMD EPYC).", "Our DFT code, r²SCAN DFPT Γ-point phonons, permittivity and Born charges with their ground state (8 atoms, 5×5×5 k-mesh, 294-point k-mesh for the density and further k-points of its own for the field's response): 3.2 min on 16 vCPUs (AMD EPYC).", "pydefect, finite-size charge corrections, 16 runs: 2 to 3 s each on 4 vCPUs (AMD EPYC), summing to 33 s.", "Its runs, timed or not, include those on the perfect crystal, and any on an element, but not those behind its hull of competing phases."]}}